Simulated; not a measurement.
{"formula": "YRuGe2", "space_group": "Immm", "property": "plasma frequency and Fermi velocity", "method": {"name": "r²SCAN", "program": "The DFT code and BoltzTraP2 26.3.1", "known_error": "In our tests on 28 metals, its plasma frequencies missed the measured ones by 13% in the median and were mostly too high, most of all in the magnets Fe and FeSn, at 1.7 and 2.6 times the measured."}, "notes": ["BoltzTraP2 interpolated the bands from 2094 irreducible k-points. The sums over the Fermi surface are at 300 K, without spin–orbit coupling. The plasma frequency is Drude's, unscreened. All electrons are taken to have one mean free path λ, which isn't calculated. Correlations that make electrons heavier are left out."], "structure": {"cell": {"a": 4.214, "b": 9.005, "c": 15.943}, "sites": [["Y", "4g", 0, 0.2434, 0], ["Y", "4i", 0, 0, 0.2088], ["Ru", "8l", 0, 0.249, 0.3567], ["Ge", "4i", 0, 0, 0.4194], ["Ge", "4j", 0.5, 0, 0.0781], ["Ge", "8l", 0, 0.3416, 0.2003]], "relaxed_in": "r²SCAN", "starting_structure": "a calculated one from the Alexandria database"}, "values": {"plasma_frequency_eV": 3.32, "rms_fermi_velocity_1e5_m_per_s": 3.6, "resistivity_times_mean_free_path_1e-16_ohm_m2": 18.4, "lowest_plasma_frequency_eV": 2.11, "highest_plasma_frequency_eV": 4.42, "resistivity_times_mean_free_path_along_best_axis_1e-16_ohm_m2": 11.7, "resistivity_times_mean_free_path_along_worst_axis_1e-16_ohm_m2": 35.5}, "ground_state": {"method": "r²SCAN", "program": "dft", "energy_above_hull_meV_per_atom": 58, "magnetic_order": "none"}, "notes_on_the_results": {"notes": ["The plasma frequency is 4.42 eV along a, 3.00 along b and 2.11 along c, with a root mean square of 3.32. On their own k-mesh, these sums have 0.61 states per eV and atom at the Fermi level.", "The resistivity times λ is 11.7 × 10⁻¹⁶ Ω m² along a, 20.2 along b and 35.5 along c, with a harmonic mean of 18.4."]}, "run_times": {"this_property": ["r²SCAN single point with band energies, 8 runs (16 atoms, 160 k-points): from 16 s (bands at 48 k-points) to 1.8 min (bands at 320 k-points) on 16 vCPUs (Intel Xeon), summing to 8.6 min.", "BoltzTraP2, band interpolation and Boltzmann transport, 4 runs (16 atoms, 9 bands): from 3 s (48 irreducible k-points) to 21 s (2,094 irreducible k-points) on 4 vCPUs (AMD EPYC), summing to 32 s.", "Together these used 2.3 vCPU-hours."]}}